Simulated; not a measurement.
{"fragment": "SiH3SiH2", "formula": "Si2H5", "face": "Ru(10-11)", "about": "Part of a network of reactions for the thermal atomic layer deposition of Ru on itself. The slab was cut from the crystal at rev-vdW-DF2's lattice (a = 2.711, c = 4.276 Å), and is 6.5 Å thick, with its lowest 50% of atoms held. In rev-vdW-DF2 its surface energy is 10% above that of the lowest face that was tried, (0001). In rev-vdW-DF2's tests of this slab with Cl, CO and an adatom, a finer k-mesh than the energies' moved an energy of adsorption by up to 0.02 eV (1.0%), a wider cell (where the site was the same) by 0.008 eV (0.4%), and more held layers by 0.09 eV (4.8%), where the percentages are of those energies' mean size.", "method": "Plane-wave PAW DFT. rev-vdW-DF2 made the structures and vibrations, from starts that learned potentials proposed, and r²SCAN+rVV10, optB88-vdW and RPBE are single points on those structures. optB88-vdW is close kin to rev-vdW-DF2, so their agreement shows little, and RPBE has no dispersion, so it binds large fragments too weakly. A star marks what is adsorbed. Each fragment is alone in its cell on a clean face, where a film that grows is crowded and rough. Energies are electronic, with no zero-point energy unless they say so. The slab is Ru56, with its lowest 28 atoms held, in a cell of 0.93 nm² by 25 Å, with a dipole correction. Its k-mesh is 2×2 shifted for structures and 3×3 for energies, which are extrapolated from a Gaussian smearing of 0.2 eV. Each energy had a search for lower electronic states. rev-vdW-DF2's also tested for a magnet, and the other methods have spin only where it found one. Free molecules and solids were relaxed in rev-vdW-DF2 too, in cells and meshes of their own, and each method has one cutoff for them and the slab. Atoms count as bonded within 1.22 times the sum of their covalent radii plus 0.1 Å, and hollows of different stacking aren't told apart. Wavenumbers are with the slab held still, so by the reduced mass the stretch of a bond to one of its atoms is too low, by up to about half where that atom is much the lighter.", "search": "The learned potential PET-MAD relaxed 40 starts, which were made by docking it at random sites. It then tried 16 changes to the lowest. Another learned potential relaxed 96 more starts. DFT relaxed 2 of the proposed structures.", "known_errors": ["Against 9 binding energies of H, O and small molecules on Ru, Rh and Ir, derived from measurements, the mean absolute error was 0.33 eV (29% of the mean size) in rev-vdW-DF2, 0.49 (43%) in r²SCAN+rVV10, 0.33 (29%) in optB88-vdW and 0.29 (25%) in RPBE. In rev-vdW-DF2, all of them were too strong. RPBE's error is mostly that of NH₃ and two alkanes, which it binds too weakly or not at all. In rev-vdW-DF2, 7 differences between them of over 0.2 eV (0.61 on average) were 25% off, and 100% had the right sign. So rev-vdW-DF2 missed our pass mark (0.2 eV and 25%, with differences under 50% off and 85% right in sign). Trends between faces are barely tested. No measured case had a halogen, a precursor or a large ligand, or was on Mo or a compound.", "A random 75 early fragments were searched again, about three times as hard and from another seed. In rev-vdW-DF2 that found a state over 0.1 eV lower (3% of a mean formation energy) in 6 of them, by at most 0.8 eV. The larger ones among them had had about 50 to 65 starts on PET-MAD, where later ones have 112."], "first_starts_that_became_something_else_on_PET-MAD": {"SiH2* + SiH* + 2 H*": 8, "SiH3Si* + 2 H*": 6, "SiH2SiH* + 2 H*": 6, "SiH3SiH* + H*": 4, "others": 11}, "formation_energy_eV": {"reaction": "2 SiH4(g) → SiH3SiH2* + 1.5 H2(g)", "rev-vdW-DF2": -2.73, "r²SCAN+rVV10": -3.06, "optB88-vdW": -2.54, "RPBE": -1.97, "range": "1.09 eV, 42% of their mean size (0.52 eV without RPBE)", "signs": "agree"}, "in_rev-vdW-DF2": {"bonded": "Si to 3 Ru; H to 1 Ru (×2)", "bonds_to_the_slab_Å": {"Si1–Ru(s)": [2.35, 2.42, 2.42], "H2–Ru(s)": [1.73], "H3–Ru(s)": [1.74]}, "own_bonds_Å": {"Si1–H2": 1.76, "Si1–H3": 1.75, "Si1–Si4": 2.34, "Si4–H5": 1.49, "Si4–H6": 1.49, "Si4–H7": 1.49}, "bader_charge_e": 0.19, "bader_charges_e": {"Si1": 0.81, "H2": -0.4, "H3": -0.41, "Si4": 2.1, "H5": -0.64, "H6": -0.64, "H7": -0.64}, "work_function_eV": {"clean": 5.2, "with_it": 4.78}, "d_band_centre_of_the_bonded_atoms_when_clean_eV": -1.38, "largest_move_of_a_slab_atom_Å": 0.13, "wavenumbers_cm-1": "47 61 103 168 189 233 364 407 483 496 500 831 870 901 905 910 1542 1557 2148 2167 2171", "structure_Å": "Si1 0.00 0.00 1.72; H2 1.12 -1.35 1.81; H3 1.09 1.36 1.82; Si4 -0.70 -0.03 3.95; H5 -1.52 -1.26 4.15; H6 0.46 -0.03 4.89; H7 -1.54 1.19 4.18; Ru(s) -1.23 0.01 -0.29; Ru(s) 1.07 -1.42 0.08; Ru(s) 1.07 1.43 0.08"}, "doubts": ["Some of these results are doubtful; see the notes after them."], "notes_on_the_results": {"doubts": ["In DFT 1 of its 2 starts didn't stay whole, and the lowest of those became 2 SiH2* + H*, so this minimum may be a high and short-lived one, whose energy is no guide to how strongly the face binds it."]}, "run_times": ["a search for a fragment's poses with the learned potential PET-MAD (63 atoms): 228 s on 16 vCPUs (AMD EPYC).", "relaxations with a learned potential, and not DFT (63 atoms): 19 s on one shared H100.", "rev-vdW-DF2 relaxation of a slab, 3 runs (56 to 63 atoms): 27 to 179 s each on 16 vCPUs (AMD EPYC, Intel Xeon).", "rev-vdW-DF2 single point on a slab, with a search for lower electronic states, 3 runs (56 to 63 atoms): 19 to 386 s each on 16 vCPUs (AMD EPYC, Intel Xeon).", "r²SCAN+rVV10 single point on a slab, with a search for lower electronic states, 2 runs (56 to 63 atoms): 107 to 258 s each on 16 vCPUs (AMD EPYC, Intel Xeon).", "optB88-vdW single point on a slab, with a search for lower electronic states, 2 runs (56 to 63 atoms): 40 to 68 s each on 16 vCPUs (AMD EPYC, Intel Xeon).", "RPBE single point on a slab, with a search for lower electronic states, 2 runs (56 to 63 atoms): 29 to 34 s each on 16 vCPUs (AMD EPYC).", "rev-vdW-DF2 force constants of an adsorbate by finite differences in the DFT code, 2 runs (63 atoms): 373 to 591 s each on 16 vCPUs (Intel Xeon)."]}